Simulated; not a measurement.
{"formula": "MoCo2Pt", "space_group": "I-4m2", "property": "relaxed structure and formation energy", "method": {"name": "r²SCAN", "program": "dft", "known_error": "On magnetic metals in our tests, it missed measured formation enthalpies by 0.08 eV per atom and volumes by 2% on average. Its competing phases and elements may have used any of our builds. Put on one zero, their energies agreed within 0.13 meV per atom in nine of ten, but about one magnetic run in fifty ended in another state."}, "notes": ["A learned potential took the relaxation's first steps, and DFT finished it. No distortion of lower symmetry was looked for, except any that an order of spins or orbitals brings, so the crystal may be unstable against one.", "The values with spin–orbit coupling rest on a further run, with no atom moved and the spins started along c. All the others leave it out.", "The hull is built from a list of measured and predicted phases of these elements, in the same method. Most of those were relaxed by a learned potential and then loosely by DFT, which in a few left the potential's cell as it was.", "In our tests the cohesive energies of 22 transition metals missed by 0.4 eV per atom on average, and a compound carries its elements' errors in proportion.", "The states at the Fermi level are averaged over about 0.1 eV.", "A label such as Co1 counts that element's sites, in the structure's order.", "The formation energy is relative to bcc Mo, ferromagnetic fcc Co (lower in r²SCAN than its usual form) and fcc Pt.", "Our list of phases has no other structure of this formula, so none was compared.", "r²SCAN puts the magnetic metals Cr, Fe and Co too low in energy beside many of their compounds, so one that has been made can seem unstable, most of all where that element is among its competing phases. In our tests, the formation energies of CoSb, Co₂P, Zr₂Co, HfCo₂, FeGe, FeSi and Cr₃Si lay about 0.1 to 0.2 eV per atom above measured ones, but those of Pt's alloys with Cr or Fe (CrPt₃, FePt, FePt₃ and Fe₃Pt) lay about as far below.", "r²SCAN can give a metal moments that are too large, or that the real one lacks, and can choose the wrong order."], "structure": {"cell": {"a": 3.713, "c": 7.574}, "sites": [["Mo", "2a", 0, 0, 0], ["Co", "2b", 0, 0, 0.5], ["Co", "2c", 0, 0.5, 0.25], ["Pt", "2d", 0, 0.5, 0.75]], "relaxed_in": "r²SCAN", "before_relaxation": {"source": "a calculated one from the Alexandria database", "space_group": "I-4m2", "cell": {"a": 3.703, "c": 7.64}, "sites": [["Mo", "2a", 0, 0, 0], ["Co", "2b", 0, 0, 0.5], ["Co", "2c", 0, 0.5, 0.25], ["Pt", "2d", 0, 0.5, 0.75]]}}, "values": {"formation_energy_eV_per_atom": -0.058, "energy_above_hull_meV_per_atom": 116, "cohesive_energy_eV_per_atom": 5.25, "band_gap_eV": 0.0, "states_at_fermi_level_per_eV_per_atom": 0.52, "unenhanced_sommerfeld_coefficient_mJ_per_K2_per_mol_of_atoms": 1.22, "density_g_per_cm3": 13.01, "volume_Å3_per_atom": 13.05, "magnetic_order": "ferromagnetic", "kind_of_order_is_decided_in_this_method": true, "net_moment_μB_per_formula_unit": 2.77, "formation_energy_with_spin_orbit_eV_per_atom": -0.058, "band_gap_with_spin_orbit_eV": 0.0, "states_at_fermi_level_with_spin_orbit_per_eV_per_atom": 0.53, "dimensions_of_bonding": 3, "is_polar": false, "nearest_neighbours_Å": {"Co–Pt": 2.63, "Mo–Co": 2.63}, "neighbours": {"Mo": "8 Co (4 at 2.63 and 4 at 2.65 Å) and 4 Pt at 2.65 Å [cuboctahedron]", "Co1": "4 Mo at 2.63 Å, 4 Co at 2.65 Å and 4 Pt at 2.65 Å [cuboctahedron]", "Co2": "4 Pt at 2.63 Å, 4 Mo at 2.65 Å and 4 Co at 2.65 Å [cuboctahedron]", "Pt": "8 Co (4 at 2.63 and 4 at 2.65 Å) and 4 Mo at 2.65 Å [cuboctahedron]"}, "shortest_distances_of_other_pairs_Å": {"Mo–Mo": 3.71, "Pt–Pt": 3.71}, "lowest_mixture_of_other_formulas": [{"formula": "MoPt", "space_group": "Pmma", "share_of_atoms": 0.5, "formation_energy_eV_per_atom": -0.348, "structure_is_from": "the Materials Project"}, {"formula": "Co", "share_of_atoms": 0.5}], "energy_above_that_mixture_meV_per_atom": 116}, "run_times": {"relaxation_and_ground_state": ["The learned potential PET-OMat, first guess at the structure, which DFT may not use (4 atoms): 9 s on 4 vCPUs (AMD EPYC).", "r²SCAN single point, 5 runs: from 6 s (4 atoms, 864 k-points, light settings) to 40 s (8 atoms, 432 k-points, spin-polarised, light settings) on 4 vCPUs (AMD EPYC), summing to 72 s.", "r²SCAN single point, 9 runs (spin-polarised): from 14 s (8 atoms, 432 k-points, light settings) to 67 s (16 atoms, 1,200 k-points) on 16 vCPUs, summing to 4.5 min.", "r²SCAN relaxation (4 atoms, 800 k-points, spin-polarised, 5 steps): 21 s on 4 vCPUs (AMD EPYC).", "r²SCAN relaxation, 5 runs (spin-polarised): from 22 s (4 atoms, 3,888 k-points, 5 steps) to 46 s (16 atoms, 192 k-points, 8 steps) on 16 vCPUs, summing to 2.6 min.", "r²SCAN single point (4 atoms, 864 k-points, spin-polarised, light settings): 3.0 min on 4 vCPUs (AMD EPYC).", "r²SCAN single point with band energies (4 atoms, 4,800 k-points, bands at 336 k-points, spin-polarised): 18 s on 16 vCPUs (AMD EPYC).", "r²SCAN single point with density of states (4 atoms, 3,456 k-points, spin-polarised): 13 s on 16 vCPUs (AMD EPYC).", "r²SCAN+SOC single point with density of states (4 atoms, 3,456 k-points): 53 s on 16 vCPUs (AMD EPYC).", "Together these used 2.6 vCPU-hours."]}}